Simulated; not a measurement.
{"formula": "ZnCr2PaO8", "space_group": "F222", "property": "relaxed structure and formation energy", "method": {"name": "r²SCAN+U (U = 1 eV on Cr)", "program": "dft", "known_error": "On oxides and halides with a U in our tests, it missed measured formation enthalpies by 0.03 eV per atom and volumes by 1% on average."}, "notes": ["A learned potential took the relaxation's first steps, and DFT finished it. No distortion of lower symmetry was looked for, except any that an order of spins or orbitals brings, so the crystal may be unstable against one.", "The values with spin–orbit coupling rest on a further run, with no atom moved and the spins started along c. All the others leave it out. With Pa to Cm we haven't tested the coupling's effect on the formation energy against measurement, and it can differ much between functionals and between programs.", "The hull is built from a list of measured and predicted phases of these elements, in the same method. Most of those were relaxed by a learned potential and then loosely by DFT, which in a few left the potential's cell as it was.", "The energies of the metals with a U, and of O₂, F₂ and Cl₂, each have a shift that is fitted to measured formation enthalpies.", "A label such as Cr1 counts that element's sites, in the structure's order.", "The formation energy is relative to hcp Zn, Cr's fitted energy, tetragonal Pa and O₂'s fitted energy.", "Our list of phases has no other structure of this formula, so none was compared.", "Few compounds of Pa have been made, so a missing competing phase is likelier than usual.", "Protactinium has no stable isotope, so this crystal is radioactive.", "r²SCAN+U can choose the wrong magnetic order, or give one to a crystal that really has none.", "With a U, an order of the d orbitals can distort a crystal far more than it really does."], "caution": "Some of these results are doubtful; see the notes after them.", "values": {"formation_energy_eV_per_atom": -2.329, "energy_above_hull_meV_per_atom": 181, "band_gap_eV": 0.57, "gap_is_direct": false, "least_direct_gap_eV": 0.67, "density_g_per_cm3": 5.87, "volume_Å3_per_atom": 12.46, "magnetic_order": "ferromagnetic", "kind_of_order_is_decided_in_this_method": true, "net_moment_μB_per_formula_unit": 3.0, "formation_energy_with_spin_orbit_eV_per_atom": -2.339, "band_gap_with_spin_orbit_eV": 0.56, "dimensions_of_bonding": 3, "is_polar": false, "nearest_neighbours_Å": {"Cr–O": 1.71, "Pa–O": 2.14, "Zn–O": 2.18}, "neighbours": {"Zn": "8 O (4 at 2.18 and 4 at 2.45 Å)", "Cr1": "4 O at 1.74 Å [CrO₄ tetrahedron, angles 99 to 116°]", "Cr2": "4 O at 1.71 Å [CrO₄ tetrahedron, angles 99 to 118°]", "Pa": "8 O (4 at 2.14 and 4 at 2.46 Å)", "O1": "1 Cr at 1.71 Å, 1 Zn at 2.18 Å (Cr–O–Zn 153°) and 1 Pa at 2.46 Å", "O2": "1 Cr at 1.74 Å, 1 Pa at 2.14 Å and 1 Zn at 2.45 Å"}, "shortest_distances_of_other_pairs_Å": {"Zn–Cr": 3.19, "Cr–Pa": 3.19, "Zn–Pa": 3.78, "Cr–Cr": 3.78}, "lowest_mixture_of_other_formulas": [{"formula": "ZnCrO4", "space_group": "Cmcm", "share_of_atoms": 0.375, "formation_energy_eV_per_atom": -1.701, "structure_is_from": "the Materials Project"}, {"formula": "Pa2O5", "space_group": "R-3m", "share_of_atoms": 0.292, "formation_energy_eV_per_atom": -3.954, "structure_is_from": "our own calculations"}, {"formula": "CrO2", "space_group": "P4_2/mnm", "share_of_atoms": 0.188, "formation_energy_eV_per_atom": -2.077, "structure_is_from": "the Materials Project"}, {"formula": "ZnCr2O4", "space_group": "Fd-3m", "share_of_atoms": 0.146, "formation_energy_eV_per_atom": -2.261, "structure_is_from": "the Materials Project"}], "energy_above_that_mixture_meV_per_atom": 181}, "structure": {"cell": {"a": 6.387, "b": 9.67, "c": 9.682}, "sites": [["Zn", "4a", 0, 0, 0], ["Cr", "4b", 0, 0, 0.5], ["Cr", "4d", 0.25, 0.25, 0.75], ["Pa", "4c", 0.25, 0.25, 0.25], ["O", "16k", 0.077, 0.1512, 0.8413], ["O", "16k", 0.1771, 0.0986, 0.4046]], "relaxed_in": "r²SCAN+U (U = 1 eV on Cr)", "before_relaxation": {"source": "a calculated one from the Alexandria database", "space_group": "I-4m2", "cell": {"a": 6.93, "c": 6.478}, "sites": [["Zn", "2a", 0, 0, 0], ["Cr", "2b", 0, 0, 0.5], ["Cr", "2c", 0, 0.5, 0.25], ["Pa", "2d", 0, 0.5, 0.75], ["O", "8i", 0.1974, 0, 0.3243], ["O", "8i", 0.3092, 0, 0.9239]]}}, "notes_on_the_results": {"notes": ["The crystal's relaxation began in space group I-4m2 with 12 atoms in the primitive cell, and didn't keep that symmetry.", "Through its 8 O, Zn shares edges with 2 Cr and 4 Pa, and corners with 4 Cr. Through its 4 O, Cr1 shares edges with 2 Zn, and corners with 4 Pa. Through its 4 O, Cr2 shares edges with 2 Pa, and corners with 4 Zn. Through its 8 O, Pa shares edges with 4 Zn and 2 Cr, and corners with 4 Cr.", "Occupations of the d shells' natural orbitals, out of 1 for each spin, with U = 1 eV on Cr: Cr1, majority 0.95 × 2, 0.37 × 2, 0.33 and minority 0.31 × 2, 0.27, 0.19 × 2; Cr2, majority 0.96, 0.46, 0.43, 0.42, 0.39 and minority 0.37, 0.36, 0.35, 0.32, 0.25.", "The electrons with a U may settle in several states, and this is the lowest that a search found in this cell. The orbitals with a U have less symmetry than the starting structure, and the atoms were free to follow.", "The band gap is indirect, from the zone-boundary point k = (0.5, 0.5, 0.5) to the zone-boundary point k = (0, 0, 1). Both edges of the gap belong to the majority spin. The least direct gap within one spin lies at a point near k = (0.52, 0.07, 0.52). Here k is in the reciprocal axes of the conventional cell.", "Spin–orbit coupling changes the gap by at most a third, and on average narrows the direct gaps by under a third of the least one, so the bands are taken not to be inverted by it.", "In our tests on oxides of tetravalent or pentavalent Cr, so narrow a gap in r²SCAN with a U was typically a quarter of HSE06's. So it may be several times too narrow, though the only one that we could set against measurement was too wide."]}, "run_times": {"relaxation_and_ground_state": ["The learned potential PET-OMat, first guess at the structure, which DFT may not use (12 atoms): 8 s on 4 vCPUs (AMD EPYC).", "r²SCAN+U single point, 16 runs (12 atoms): from 14 s (32 k-points, spin-polarised, light settings) to 77 s (256 k-points, spin-polarised) on 4 vCPUs, summing to 9.3 min.", "r²SCAN+U single point, 5 runs (24 atoms, spin-polarised, light settings): from 20 s (60 k-points) to 31 s (108 k-points) on 16 vCPUs, summing to 2.2 min.", "r²SCAN+U search for the lowest filling of the orbitals, 3 runs (12 atoms, 3×3×3 k-mesh, spin-polarised, light settings): 13 s to 2.9 min each on 4 vCPUs, summing to 4.1 min.", "r²SCAN+U relaxation, 5 runs (spin-polarised): from 29 s (12 atoms, 5×5×5 k-mesh, 2 steps) to 4.3 min (24 atoms, 128 k-points, 5 steps) on 16 vCPUs, summing to 8.5 min.", "r²SCAN+U single point with band energies, 2 runs (12 atoms, 256 k-points, spin-polarised): 33 s (bands at 149 k-points) and 50 s (bands at 60 k-points) on 16 vCPUs.", "r²SCAN+U single point with band energies (12 atoms, 72 k-points, bands at 17 k-points, spin-polarised): 55 s on 4 vCPUs (Intel Xeon).", "r²SCAN+U+SOC single point with band energies, 2 runs (12 atoms, 72 k-points): 66 s (bands at 17 k-points) and 2.9 min (with a search for the band edges over many further k-points) on 16 vCPUs.", "Together these used 5.2 vCPU-hours."]}}